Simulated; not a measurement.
{"formula": "RbScO2", "space_group": "R-3m", "property": "lattice thermal conductivity", "of": {"temperature_K": 600}, "method": {"name": "the phonons' Boltzmann equation with three-phonon, four-phonon and isotope scattering, and wave-like tunnelling between branches, on forces from r²SCAN", "program": "The DFT code, phono3py 4.13 and FourPhonon 1.3, with our own scripts for the force constants", "known_error": "In our test of r²SCAN near 300 K on 7 crystals with such strongly damped phonons, it was typically a factor of 1.4 from the measured value, and mostly too low."}, "notes": ["The crystal is taken as perfectly ordered, and any mixing of its elements on one kind of site, as in a solid solution, would usually lower the conductivity, and greatly if their masses differ widely.", "The conductivity is a mean over directions, for the perfect lattice as it is at 0 K, whether or not that survives to this temperature.", "The force constants were fitted to the forces in 108 randomly displaced supercells, with Born charges found by perturbation theory with r²SCAN.", "The strongest bonds set the cubic forces' share, which says little of a loosely held atom.", "The carriers' medians are weighted by the heat that each mode carries, and that of the free path needn't be the product of the other two. These medians follow whichever modes still carry the heat, so more scattering can raise them.", "Branches are counted from the lowest at each wavevector.", "The phonons' mesh has 3,969 wavevectors, and a listed mode's share of the heat is that of all its equivalent wavevectors together. The modes nearest Γ also stand for the longer waves that the mesh misses, so their shares, and those of the lowest frequencies, depend on the mesh. The four-phonon rates are sampled at random, so the lifetime and share of a mode that is scattered mostly that way can be far off.", "Tunnelling between branches is in the conductivity, and is left out of the shares of the heat and of the medians.", "The grains' walls are taken to scatter every phonon. The values by axis within one grain have the bulk crystal's tunnelling.", "Wavevectors q are in the reciprocal axes of the conventional cell.", "The remaining notes are on the crystal's structure and ground state.", "The gap in r²SCAN is typically 20 to 30% too narrow, by our tests."], "caution": "Some of these results are doubtful; see the notes after them.", "values": {"conductivity_W_per_m_K": 4.0, "conductivity_by_axis_W_per_m_K": {"a": 4.6, "b": 4.6, "c": 2.9}, "isotopically_pure_conductivity_W_per_m_K": 4.0, "conductivity_in_100_nm_grains_W_per_m_K": 3.3, "conductivity_by_axis_within_one_100_nm_grain_W_per_m_K": {"a": 3.9, "b": 3.9, "c": 2.0}, "frequency_below_which_heat_is_carried_in_100_nm_grains_cm-1": {"50%": 115, "90%": 334}, "percent_of_heat_by_the_lowest_three_branches_in_100_nm_grains": 57, "lattice_thermal_diffusivity_mm2_per_s": 1.5, "isochoric_heat_capacity_MJ_per_m3_K": 2.7, "heat_carriers": {"median_free_path_nm": 7.1, "median_speed_km_per_s": 3.4, "median_lifetime_ps": 2.5, "percent_of_heat_capacity_that_carries_half_the_heat": 2.2}, "frequency_below_which_heat_is_carried_cm-1": {"50%": 91, "90%": 298}, "percent_of_heat_by_frequency_cm-1": {"0 to 50": 30, "50 to 100": 23, "100 to 150": 17, "150 to 200": 8, "200 to 250": 8, "250 to 300": 4, "300 to 350": 3, "350 to 400": 3, "over 400": 4}, "percent_of_heat_by_branch": {"1": 16, "2": 26, "3": 23, "4": 6, "5": 11, "6": 8, "7 to 12": 10}, "modes_that_carry_the_most_heat": [{"branch": 3, "at": "q = (1/21, 0, 0)", "equivalent_wavevectors": 6, "frequency_cm-1": 39, "speed_km_per_s": 6.3, "lifetime_ps": 18, "percent_of_heat": 3.7}, {"branch": 3, "at": "q = (0, 0, 1/3)", "equivalent_wavevectors": 2, "frequency_cm-1": 40, "speed_km_per_s": 6.8, "lifetime_ps": 30, "percent_of_heat": 2.8}, {"branch": 2, "at": "q = (1/21, 0, 0)", "equivalent_wavevectors": 6, "frequency_cm-1": 23, "speed_km_per_s": 3.9, "lifetime_ps": 33, "percent_of_heat": 2.6}, {"branch": 1, "at": "q = (1/21, 0, 1/3)", "equivalent_wavevectors": 6, "frequency_cm-1": 28, "speed_km_per_s": 3.4, "lifetime_ps": 44, "percent_of_heat": 2.3}, {"branch": 2, "at": "q = (1/21, 0, 1/3)", "equivalent_wavevectors": 6, "frequency_cm-1": 35, "speed_km_per_s": 4.1, "lifetime_ps": 29, "percent_of_heat": 2.3}, {"branch": 2, "at": "q = (0, 1/21, 1/3)", "equivalent_wavevectors": 6, "frequency_cm-1": 35, "speed_km_per_s": 4.1, "lifetime_ps": 28, "percent_of_heat": 2.2}, {"branch": 3, "at": "q = (0, 1/21, 1/3)", "equivalent_wavevectors": 6, "frequency_cm-1": 48, "speed_km_per_s": 5.5, "lifetime_ps": 14, "percent_of_heat": 1.9}, {"branch": 2, "at": "q = (1/21, 1/21, 1/3)", "equivalent_wavevectors": 12, "frequency_cm-1": 44, "speed_km_per_s": 4.1, "lifetime_ps": 11, "percent_of_heat": 1.4}], "heat_capacity_weighted_anharmonic_linewidth_percent_of_frequency": 6.0, "cubic_forces_at_classical_thermal_displacements_percent_of_harmonic": 22, "four_phonon_percent_of_heat_carrying_phonons_scattering": 17, "tunnelling_percent_of_conductivity": 8}, "structure": {"cell": {"a": 3.25, "c": 19.21}, "sites": [["Rb", "3a", 0, 0, 0], ["Sc", "3b", 0, 0, 0.5], ["O", "6c", 0, 0, 0.2226]], "relaxed_in": "r²SCAN", "starting_structure": "a calculated one from the Materials Project"}, "ground_state": {"method": "r²SCAN", "program": "dft", "energy_above_hull_meV_per_atom": 0, "magnetic_order": "none"}, "notes_on_the_results": {"notes": ["The conductivity would be 24% higher without four-phonon scattering, and 1% lower in the relaxation-time approximation.", "Our own correction for the longest sound waves, which phono3py's mesh samples poorly, gives 8% of the conductivity.", "Tunnelling isn't calculated again for the mean values without four-phonon scattering, with one isotope of each element and in grains, but is held at 0.32 W/(m K).", "By the fitted force constants, the lowest optical mode at Γ is 93 cm⁻¹, moving the atoms mostly perpendicular to c, with 47% of its kinetic energy on Rb, 38% on Sc and 15% on O; and the lowest mode of the waves that double the cell, at q = (0, 0, 3/2), is 64 cm⁻¹, moving the atoms mostly perpendicular to c, with 100% of its kinetic energy on Rb.", "At 600 K its phonons are strongly damped. Heat then also shifts their frequencies, which is left out, and can change the value by a third or more.", "A separate calculation of its harmonic spectrum, by frozen waves, found no imaginary mode at its own wavevectors."]}, "run_times": {"this_property": ["Drawing of randomly displaced supercells: 2 s on 4 vCPUs (AMD EPYC).", "r²SCAN single point, 112 runs: from 7 s (16 atoms, 12 k-points) to 35 s (32 atoms, 18 k-points) on 4 vCPUs (AMD EPYC), summing to 24 min.", "r²SCAN DFPT permittivity and Born charges with their ground state (4 atoms, 196 k-points, further k-points of its own for the field's response): 9 s on 4 vCPUs (AMD EPYC).", "phono3py and FourPhonon, phonon Boltzmann transport with three-phonon scattering and randomly sampled four-phonon processes, after a fit of force constants to given forces (4 atoms, 3,969 three-phonon q-points): 4.7 min on 16 vCPUs (Intel Xeon).", "Together these used 2.9 vCPU-hours."]}}